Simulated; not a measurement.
{"formula": "Ba2Fe(BO3)2", "space_group": "P-1", "property": "Bader charges", "method": {"name": "r²SCAN+U (U = 2.5 eV on Fe), with Bader's analysis of the density", "program": "our DFT code", "known_error": "In our tests on over 100 crystals, our DFT code's and VASP's mean charges of an element differed by 0.01 e in the median, and by about 0.3 e at most, in perchlorates, where our DFT code's match a calculation with all the electrons."}, "notes": ["A Bader charge is not an oxidation state: in a salt it's usually smaller, and in an alloy it also counts how the atoms share the space.", "Our own script averages the atoms' charges, and gives any maximum of the density on a bond between two like atoms of a non-metal or metalloid to those atoms.", "The remaining notes are on the crystal's structure and ground state.", "In our tests on oxides, the gap in r²SCAN with a U missed measured ones by 0.5 eV on average, and was about as often too wide as too narrow.", "r²SCAN+U can choose the wrong magnetic order, or give one to a crystal that really has none."], "caution": "The crystal's structure or ground state is in some doubt; see the notes after the results.", "structure": {"cell": {"a": 5.308, "b": 5.427, "c": 6.29, "alpha": 113.44, "beta": 91.01, "gamma": 118.65}, "sites": [["Ba", "2i", 0.2146, 0.4286, 0.6799], ["Fe", "1a", 0, 0, 0], ["B", "2i", 0.4258, 0.8576, 0.2317], ["O", "2i", 0.2703, 0.9798, 0.7401], ["O", "2i", 0.2711, 0.5467, 0.189], ["O", "2i", 0.2757, 0.0129, 0.2421]], "relaxed_in": "r²SCAN+U (U = 2.5 eV on Fe)", "starting_structure": "a calculated one from the Alexandria database"}, "values": {"mean_charges_e": {"Ba": 1.61, "Fe": 1.51, "B": 2.39, "O": -1.58}, "mean_basin_volumes_Å3": {"Ba": 21.9, "Fe": 9.8, "B": 1.6, "O": 14.0}}, "ground_state": {"method": "r²SCAN+U", "program": "our DFT code", "energy_above_hull_meV_per_atom": 0, "magnetic_order": "antiferromagnetic"}, "notes_on_the_results": {"notes": ["The remaining notes are on the crystal's structure and ground state.", "The lowest calculated mixture of competing phases rests on the fitted energy of Fe, with which that metal's compounds are usually off by 0.1 eV for each of its atoms, and seldom by over 0.3. Alloys and other metal-rich compounds of Fe are left out in r²SCAN+U, and one of them might lower the mixture."]}, "run_times": {"this_property": ["Our DFT code, r²SCAN+U single point with Bader charges (22 atoms, 168 k-points, spin-polarised): 43 s on 16 vCPUs (AMD EPYC)."]}}